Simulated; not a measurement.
{"series": "Responses to fields and strains: Hf0.75Zr0.25O2 with 2n Sc on cation sites and n anion vacancies, in a cell of 32 formula units, stress-free", "what_changes": "the number n", "about": "These values are gathered from the members' own records, and the series may have further members that aren't given here. A pair of members is compared in the methods that have both. The methods disagree on it if two put it in opposite orders, each by more than any stated margin, and it's otherwise too close to tell if one is within that margin. Signs are counted likewise. A percentage is null where the mean size is within the margin. Agreement between methods doesn't show that they're right.", "quantities": [{"quantity": "the polar phase's mean static permittivity", "methods_and_checks": ["DFT, for one domain at 0 K, from structures that the learned potential PET-MAD proposed. Each functional has its own relaxations. Against measurements, the static permittivity of stress-free cells in r²SCAN+rVV10 had errors of −31 to +145% (8 values) in HfO2 and its alloys and −11 to +27% (6 values) in ZrO2 and its alloys."], "members": [{"member": "n = 0 (Hf24Zr8O64)", "r²SCAN+rVV10": 21.9, "r²SCAN": 22.6, "PBEsol": 23.2, "LDA": 21.9, "HSE06": 21.7}, {"member": "n = 1 (Hf23Zr7Sc2O63)", "r²SCAN+rVV10": 21.7, "r²SCAN": 22.3, "PBEsol": 23.0, "LDA": 21.7, "HSE06": 21.5}, {"member": "n = 2 (Hf21Zr7Sc4O62)", "note": "In LDA the polar cell lies 30% of the way from the pure phase to the tetragonal phase, so its piezoelectric constants can be far from an undistorted one's.", "r²SCAN+rVV10": 25.7, "r²SCAN": 25.6, "PBEsol": 26.9, "LDA": 26.6, "HSE06": 24.3}], "agreement": {"margin": 0.2, "all methods": {"on_each_member's_sign": {"agree": 3, "disagree": 0}, "on_each_pair's_order": {"agree": 2, "disagree": 0, "too_close_to_tell": 1}}, "r²SCAN against r²SCAN+rVV10": {"on_each_member's_sign": {"agree": 3, "disagree": 0}, "on_each_pair's_order": {"agree": 2, "disagree": 0, "too_close_to_tell": 1}, "mean_difference": 0.4, "mean_absolute_difference_as_percent_of_the_mean_size": 2.0, "mean_absolute_difference_in_changes_between_members_as_percent_of_their_mean_size": 20.0}, "PBEsol against r²SCAN+rVV10": {"on_each_member's_sign": {"agree": 3, "disagree": 0}, "on_each_pair's_order": {"agree": 2, "disagree": 0, "too_close_to_tell": 1}, "mean_difference": 1.27, "mean_absolute_difference_as_percent_of_the_mean_size": 5.5, "mean_absolute_difference_in_changes_between_members_as_percent_of_their_mean_size": 2.5}, "LDA against r²SCAN+rVV10": {"on_each_member's_sign": {"agree": 3, "disagree": 0}, "on_each_pair's_order": {"agree": 2, "disagree": 0, "too_close_to_tell": 1}, "mean_difference": 0.3, "mean_absolute_difference_as_percent_of_the_mean_size": 1.3, "mean_absolute_difference_in_changes_between_members_as_percent_of_their_mean_size": 22.5}, "HSE06 against r²SCAN+rVV10": {"on_each_member's_sign": {"agree": 3, "disagree": 0}, "on_each_pair's_order": {"agree": 2, "disagree": 0, "too_close_to_tell": 1}, "mean_difference": -0.6, "mean_absolute_difference_as_percent_of_the_mean_size": 2.6, "mean_absolute_difference_in_changes_between_members_as_percent_of_their_mean_size": 30.0}}}, {"quantity": "the polar phase's e33, in C/m²", "methods_and_checks": ["DFT, for one domain at 0 K, from structures that the learned potential PET-MAD proposed. Each functional has its own relaxations. Signs are for an axis along the polarisation, as counted from the fluorite structure. This quantity wasn't checked against measurements in HfO2 or ZrO2."], "members": [{"member": "n = 0 (Hf24Zr8O64)", "r²SCAN+rVV10": -1.46, "r²SCAN": -1.32, "PBEsol": -1.39, "LDA": -1.54, "HSE06": -1.32}, {"member": "n = 1 (Hf23Zr7Sc2O63)", "r²SCAN+rVV10": -1.28, "r²SCAN": -1.15, "PBEsol": -1.22, "LDA": -1.37, "HSE06": -1.15}, {"member": "n = 2 (Hf21Zr7Sc4O62)", "note": "In LDA the polar cell lies 30% of the way from the pure phase to the tetragonal phase, so its piezoelectric constants can be far from an undistorted one's.", "r²SCAN": -0.59, "PBEsol": -0.61, "LDA": -0.16}]}, {"quantity": "the polar phase's d33 with its plane clamped, in pm/V", "methods_and_checks": ["DFT, for one domain at 0 K, from structures that the learned potential PET-MAD proposed. Each functional has its own relaxations. Signs are for an axis along the polarisation, as counted from the fluorite structure. This quantity wasn't checked against measurements in HfO2 or ZrO2."], "members": [{"member": "n = 0 (Hf24Zr8O64)", "r²SCAN+rVV10": -3.64, "r²SCAN": -3.28, "PBEsol": -3.61, "LDA": -3.89, "HSE06": -3.21}, {"member": "n = 1 (Hf23Zr7Sc2O63)", "r²SCAN+rVV10": -3.21, "r²SCAN": -2.87, "PBEsol": -3.2, "LDA": -3.45, "HSE06": -2.82}, {"member": "n = 2 (Hf21Zr7Sc4O62)", "note": "In LDA the polar cell lies 30% of the way from the pure phase to the tetragonal phase, so its piezoelectric constants can be far from an undistorted one's.", "r²SCAN": -1.39, "PBEsol": -1.45, "LDA": -0.36, "HSE06": -1.29}]}, {"quantity": "the tetragonal phase's mean static permittivity", "methods_and_checks": ["DFT, for one domain at 0 K, from structures that the learned potential PET-MAD proposed. Each functional has its own relaxations. Against measurements, the static permittivity of stress-free cells in r²SCAN+rVV10 had errors of −31 to +145% (8 values) in HfO2 and its alloys and −11 to +27% (6 values) in ZrO2 and its alloys."], "members": [{"member": "n = 0 (Hf24Zr8O64)", "r²SCAN+rVV10": 68.9, "r²SCAN": 96.3, "PBEsol": 72.9, "LDA": 50.6, "HSE06": 71.1}, {"member": "n = 1 (Hf23Zr7Sc2O63)", "r²SCAN+rVV10": 60.7, "r²SCAN": 79.5, "PBEsol": 66.3, "LDA": 44.5, "HSE06": 104.0}, {"member": "n = 2 (Hf21Zr7Sc4O62)", "note": "In r²SCAN, PBEsol and HSE06 the tetragonal cell has distorted with the cell's own period, and only 67 to 76% of the Hf and Zr that could have eight bonds keep them. That can halve its permittivity. The other methods are in a less distorted form.", "r²SCAN+rVV10": 37.0, "r²SCAN": 35.5, "PBEsol": 38.9, "LDA": 38.7, "HSE06": 32.2}], "agreement": {"margin": 0.5, "all methods": {"on_each_member's_sign": {"agree": 3, "disagree": 0}, "on_each_pair's_order": {"agree": 2, "disagree": 1}}, "r²SCAN against r²SCAN+rVV10": {"on_each_member's_sign": {"agree": 3, "disagree": 0}, "on_each_pair's_order": {"agree": 3, "disagree": 0}, "mean_difference": 14.9, "mean_absolute_difference_as_percent_of_the_mean_size": 28.6, "mean_absolute_difference_in_changes_between_members_as_percent_of_their_mean_size": 90.6}, "PBEsol against r²SCAN+rVV10": {"on_each_member's_sign": {"agree": 3, "disagree": 0}, "on_each_pair's_order": {"agree": 3, "disagree": 0}, "mean_difference": 3.83, "mean_absolute_difference_as_percent_of_the_mean_size": 6.9, "mean_absolute_difference_in_changes_between_members_as_percent_of_their_mean_size": 11.6}, "LDA against r²SCAN+rVV10": {"on_each_member's_sign": {"agree": 3, "disagree": 0}, "on_each_pair's_order": {"agree": 3, "disagree": 0}, "mean_difference": -10.9, "mean_absolute_difference_as_percent_of_the_mean_size": 21.7, "mean_absolute_difference_in_changes_between_members_as_percent_of_their_mean_size": 62.7}, "HSE06 against r²SCAN+rVV10": {"on_each_member's_sign": {"agree": 3, "disagree": 0}, "on_each_pair's_order": {"agree": 2, "disagree": 1}, "mean_difference": 13.6, "mean_absolute_difference_as_percent_of_the_mean_size": 30.2, "mean_absolute_difference_in_changes_between_members_as_percent_of_their_mean_size": 150.8}}}, {"quantity": "the monoclinic phase's mean static permittivity", "methods_and_checks": ["DFT, for one domain at 0 K, from structures that the learned potential PET-MAD proposed. Each functional has its own relaxations. Against measurements, the static permittivity of stress-free cells in r²SCAN+rVV10 had errors of −31 to +145% (8 values) in HfO2 and its alloys and −11 to +27% (6 values) in ZrO2 and its alloys."], "members": [{"member": "n = 0 (Hf24Zr8O64)", "r²SCAN+rVV10": 17.9, "r²SCAN": 18.2, "PBEsol": 18.8, "LDA": 18.0, "HSE06": 17.5}, {"member": "n = 1 (Hf23Zr7Sc2O63)", "r²SCAN+rVV10": 17.6, "r²SCAN": 17.9, "PBEsol": 18.5, "LDA": 17.6, "HSE06": 17.3}, {"member": "n = 2 (Hf21Zr7Sc4O62)", "r²SCAN+rVV10": 17.3, "r²SCAN": 17.7, "PBEsol": 18.3, "LDA": 17.3, "HSE06": 17.1}], "agreement": {"margin": 0.2, "all methods": {"on_each_member's_sign": {"agree": 3, "disagree": 0}, "on_each_pair's_order": {"agree": 1, "disagree": 0, "too_close_to_tell": 2}}, "r²SCAN against r²SCAN+rVV10": {"on_each_member's_sign": {"agree": 3, "disagree": 0}, "on_each_pair's_order": {"agree": 2, "disagree": 0, "too_close_to_tell": 1}, "mean_difference": 0.333, "mean_absolute_difference_as_percent_of_the_mean_size": 1.9, "mean_absolute_difference_in_changes_between_members_as_percent_of_their_mean_size": 16.7}, "PBEsol against r²SCAN+rVV10": {"on_each_member's_sign": {"agree": 3, "disagree": 0}, "on_each_pair's_order": {"agree": 2, "disagree": 0, "too_close_to_tell": 1}, "mean_difference": 0.933, "mean_absolute_difference_as_percent_of_the_mean_size": 5.3, "mean_absolute_difference_in_changes_between_members_as_percent_of_their_mean_size": 16.7}, "LDA against r²SCAN+rVV10": {"on_each_member's_sign": {"agree": 3, "disagree": 0}, "on_each_pair's_order": {"agree": 3, "disagree": 0}, "mean_difference": 0.0333, "mean_absolute_difference_as_percent_of_the_mean_size": 0.2, "mean_absolute_difference_in_changes_between_members_as_percent_of_their_mean_size": 16.7}, "HSE06 against r²SCAN+rVV10": {"on_each_member's_sign": {"agree": 3, "disagree": 0}, "on_each_pair's_order": {"agree": 1, "disagree": 0, "too_close_to_tell": 2}, "mean_difference": -0.3, "mean_absolute_difference_as_percent_of_the_mean_size": 1.7, "mean_absolute_difference_in_changes_between_members_as_percent_of_their_mean_size": 33.3}}}]}